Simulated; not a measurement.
{"formula": "MgZnO2", "space_group": "Pna2_1", "property": "orbital make-up of the electronic states", "method": {"name": "r²SCAN, with Löwdin's projections of the states", "program": "our DFT code", "known_error": "In our tests on 61 crystals, our DFT code and VASP agreed within 0.05 eV on a centre and 1 point on a share nine times in ten, but another choice of orbitals often changes a share by 10 to 60% of itself, and typically moves a centre by 0.1 eV, or by 0.3 for an early metal's d and 0.7 for a metal's p."}, "notes": ["Our DFT code projects the states on free atoms' orbitals, made orthogonal by Löwdin's method, and our own script averages over energy, so counts and shares are approximate.", "A shell's centre is the mean energy of the middle 80% of its filled states, over all its element's atoms, and its marks are the means around their 10% and 90% points. Its count includes its share of the bonds, so a formally empty shell has one too.", "What a shell has below the lowest energy that is counted, as in the 2s bands of N, O and F, is left out, so its count can be short.", "In our tests against measurement (in arXiv:1505.05245 and arXiv:2007.11150), r²SCAN put the d states of Zn and Cd 1.6 to 3.2 eV too high.", "Energies are from the valence-band top, and states are counted down to −12 eV, or −17 for Zn 3d. A shell may have gaps between its marks, so its centre is a mean and needn't be a level. Weight in a distant band can pull a mark far out, and the centre too.", "The shares of the highest filled and the lowest empty state are means over any states that are degenerate with them. Those within 0.3 eV can differ, since a flatter band nearby can outweigh that state.", "The remaining notes are on the crystal's structure and ground state.", "The gap in r²SCAN is typically 20 to 30% too narrow, by our tests."], "caution": "Some of these results are doubtful; see the notes after them.", "structure": {"cell": {"a": 5.644, "b": 6.494, "c": 5.154}, "sites": [["Mg", "4a", 0.0863, 0.1249, 0], ["Zn", "4a", 0.0825, 0.6251, -0.0002], ["O", "4a", 0.083, 0.1232, 0.6164], ["O", "4a", 0.0825, 0.6267, 0.6142]], "relaxed_in": "r²SCAN", "starting_structure": "a calculated one from the Alexandria database"}, "values": {"filled_shells": {"Zn 3d": {"electrons_per_atom": 9.9, "centre_eV": -4.03, "lower_mark_eV": -4.9, "upper_mark_eV": -1.5}, "O 2p": {"electrons_per_atom": 5.5, "centre_eV": -2.12, "lower_mark_eV": -4.7, "upper_mark_eV": -0.4}}, "shares_within_0.3_eV_of_the_valence_band_top_percent": {"O 2p": 79, "Zn 3d": 19, "the rest": 2}, "shares_within_0.3_eV_of_the_conduction_band_bottom_percent": {"O 2p": 7, "the rest": 93}, "shares_of_the_highest_filled_state_percent": {"O 2p": 82, "Zn 3d": 16, "the rest": 2}, "shares_of_the_lowest_empty_state_percent": {"O 2p": 3, "the rest": 97}}, "ground_state": {"method": "r²SCAN", "program": "our DFT code", "energy_above_hull_meV_per_atom": 52, "magnetic_order": "none"}, "notes_on_the_results": {"notes": ["The rest of the states lies in shells that aren't named, such as most elements' outer s, or in no orbital, as between the atoms. At the conduction-band bottom it is so large that the named shells are a poor description. Most metals' empty p shells aren't projected on, so their neighbours' counts and shares take in part of that weight."]}, "run_times": {"this_property": ["Our DFT code, r²SCAN single point with density of states (16 atoms, 100 k-points, 990-point k-mesh for the density of states): 28 s on 16 vCPUs (AMD EPYC)."]}}